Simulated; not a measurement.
{"material": "amorphous LuNbO₄ on 4H-SiC", "family": "amorphous insulators on GaN and silicon carbide", "design": {"channel": "4H-SiC", "host": "Nb", "guest": "Lu", "share": 0.5, "nitrogen": 0}, "what": "one periodic stack of amorphous LuNbO₄ and 4H-SiC(0001), with two interfaces", "formula": "Lu15Nb15C120H24O72Si120", "method": "Quenched from the melt with the learned potential PET-MAD, and partly relaxed in r²SCAN with the channel's inner planes held. The barriers use this stack's line-up, HSE06 edges for the channel, and dielectric-dependent PBE0 edges for the vibrating glass. The channel is two mirrored halves, whose backs are capped with hydrogen and face each other across a gap.", "check_against_measurements": {"summary": "Barriers for holes were compared with 18 photoemission values from three groups, mostly of simple oxides on GaN. A change of insulator within one group's values was 0.63 eV off, against 1.03 eV for predicting no change, but among the metal oxides alone it was hardly better than predicting no change. Barriers for electrons failed the same check (1.6 eV off, no better than no change), and oxynitrides, the interface's own dipole and the other properties are unchecked.", "properties": {"barrier for holes": {"bar": "missed, with an error in a change of 0.63 eV, where 0.5 was allowed and predicting no change gives 1.03", "least_change_taken_as_resolved": "0.65 eV"}}, "failed": {"barrier for electrons": "an error in a change of 1.63 eV, against a bar of 0.50 and 1.60 for predicting no change"}}, "known_limit": "Against 12 measured cases on GaN and SiC, ten of this method's conduction edges were within about 0.8 eV, as often high as low. MgO's was about 3 eV too low, and that of an oxide of Al and Ti 1.5 eV too high. So a change in the barrier for electrons between insulators was no better than predicting none.", "caveats": ["By our own rule, a cell is partly crystallised if its cations' strongest Bragg peak is over half a perfect crystal's. Glassy ones have 0.15 to 0.4 of it, and some lie between.", "The hybrid's gaps of these glasses can miss those of real films by about 2 eV either way. Silica's is 9.9 eV against a measured 8.9 (Afanas'ev and Stesmans, 2000), and MgO's barriers on GaN are 2.3 eV for holes and 0.1 for electrons, against a measured 1.2 and 2.8 (Supardan and colleagues, 2019)."], "quench_ps": 13.8, "partly_crystallised": false, "strongest_bragg_peak_of_the_cations": 0.451, "barriers_ev": {"electrons": 0.018, "holes": 2.24}, "r2scan_gap_at_one_k_point_ev": 2.142, "largest_force_left_ev_angstrom": 0.031, "structure_from_learned_potential": {"lattice_angstrom": [[9.228, 5.328, 0.0], [-9.228, 5.328, 0.0], [0.0, 0.0, 44.224]], "sites_fractional": [["Si", 0.0009, 0.5037, 0.6208], ["Si", 0.1701, 0.8346, 0.6206], ["Si", 0.9971, 0.0007, 0.6206], ["Si", 0.1668, 0.3316, 0.6203], ["Si", 0.3355, 0.6654, 0.6196], ["Si", 0.3322, 0.1652, 0.6196], ["Si", 0.4977, 0.4947, 0.6193], ["Si", 0.6648, 0.8287, 0.6194], ["Si", 0.5036, 0.9992, 0.6192], ["Si", 0.6647, 0.3306, 0.6205], ["Si", 0.8316, 0.6644, 0.6188], ["Si", 0.8301, 0.1697, 0.6194], ["C", 0.169, 0.6678, 0.6062], ["C", 0.3343, 0.0001, 0.6058], ["C", 0.1649, 0.1649, 0.6059], ["C", 0.3323, 0.4975, 0.6057], ["C", 0.5005, 0.8306, 0.6052], ["C", 0.4982, 0.3305, 0.6055], ["C", 0.6641, 0.6629, 0.605], ["C", 0.8305, 0.999, 0.6062], ["C", 0.6655, 0.1672, 0.6046], ["C", 0.8329, 0.4982, 0.6057], ["C", 0.0011, 0.8345, 0.6066], ["C", 0.0021, 0.3361, 0.6064], ["Si", 0.1671, 0.6669, 0.5631], ["Si", 0.3334, 0.0001, 0.563], ["Si", 0.1661, 0.1662, 0.5629], ["Si", 0.3328, 0.4994, 0.5628], ["Si", 0.5001, 0.8328, 0.5626], ["Si", 0.4998, 0.3327, 0.5628], ["Si", 0.6659, 0.6658, 0.5626], ["Si", 0.8326, 0.9996, 0.5631], ["Si", 0.6664, 0.167, 0.5626], ["Si", 0.8332, 0.4993, 0.563], ["Si", 0.0006, 0.8339, 0.5633], ["Si", 0.0006, 0.3343, 0.5632], ["C", 0.1667, 0.5, 0.5486], ["C", 0.3333, 0.8333, 0.5486], ["C", 0.1667, 1.0, 0.5486], ["C", 0.3333, 0.3333, 0.5486], ["C", 0.5, 0.6667, 0.5486], ["C", 0.5, 0.1667, 0.5486], ["C", 0.6667, 0.5, 0.5486], ["C", 0.8333, 0.8333, 0.5486], ["C", 0.6667, 1.0, 0.5486], ["C", 0.8333, 0.3333, 0.5486], ["C", 0.0, 0.6667, 0.5486], ["C", 0.0, 0.1667, 0.5486], ["Si", 0.1667, 0.5, 0.5058], ["Si", 0.3333, 0.8333, 0.5058], ["Si", 0.1667, 1.0, 0.5058], ["Si", 0.3333, 0.3333, 0.5058], ["Si", 0.5, 0.6667, 0.5058], ["Si", 0.5, 0.1667, 0.5058], ["Si", 0.6667, 0.5, 0.5058], ["Si", 0.8333, 0.8333, 0.5058], ["Si", 0.6667, 1.0, 0.5058], ["Si", 0.8333, 0.3333, 0.5058], ["Si", 0.0, 0.6667, 0.5058], ["Si", 0.0, 0.1667, 0.5058], ["C", 0.1667, 0.6667, 0.4915], ["C", 0.3333, 0.0, 0.4915], ["C", 0.1667, 0.1667, 0.4915], ["C", 0.3333, 0.5, 0.4915], ["C", 0.5, 0.8333, 0.4915], ["C", 0.5, 0.3333, 0.4915], ["C", 0.6667, 0.6667, 0.4915], ["C", 0.8333, 0.0, 0.4915], ["C", 0.6667, 0.1667, 0.4915], ["C", 0.8333, 0.5, 0.4915], ["C", 0.0, 0.8333, 0.4915], ["C", 0.0, 0.3333, 0.4915], ["Si", 0.1667, 0.6667, 0.4488], ["Si", 0.3333, 0.0, 0.4488], ["Si", 0.1667, 0.1667, 0.4488], ["Si", 0.3333, 0.5, 0.4488], ["Si", 0.5, 0.8333, 0.4488], ["Si", 0.5, 0.3333, 0.4488], ["Si", 0.6667, 0.6667, 0.4488], ["Si", 0.8333, 0.0, 0.4488], ["Si", 0.6667, 0.1667, 0.4488], ["Si", 0.8333, 0.5, 0.4488], ["Si", 0.0, 0.8333, 0.4488], ["Si", 0.0, 0.3333, 0.4488], ["C", 1.0, 0.5, 0.4348], ["C", 0.1667, 0.8333, 0.4348], ["C", 0.0, 0.0, 0.4348], ["C", 0.1667, 0.3333, 0.4348], ["C", 0.3333, 0.6667, 0.4348], ["C", 0.3333, 0.1667, 0.4348], ["C", 0.5, 0.5, 0.4348], ["C", 0.6667, 0.8333, 0.4348], ["C", 0.5, 1.0, 0.4348], ["C", 0.6667, 0.3333, 0.4348], ["C", 0.8333, 0.6667, 0.4348], ["C", 0.8333, 0.1667, 0.4348], ["Si", 1.0, 0.5, 0.3919], ["Si", 0.1667, 0.8333, 0.3919], ["Si", 0.0, 0.0, 0.3919], ["Si", 0.1667, 0.3333, 0.3919], ["Si", 0.3333, 0.6667, 0.3919], ["Si", 0.3333, 0.1667, 0.3919], ["Si", 0.5, 0.5, 0.3919], ["Si", 0.6667, 0.8333, 0.3919], ["Si", 0.5, 1.0, 0.3919], ["Si", 0.6667, 0.3333, 0.3919], ["Si", 0.8333, 0.6667, 0.3919], ["Si", 0.8333, 0.1667, 0.3919], ["C", 0.1667, 0.6667, 0.3777], ["C", 0.3333, 0.0, 0.3777], ["C", 0.1667, 0.1667, 0.3777], ["C", 0.3333, 0.5, 0.3777], ["C", 0.5, 0.8333, 0.3777], ["C", 0.5, 0.3333, 0.3777], ["C", 0.6667, 0.6667, 0.3777], ["C", 0.8333, 0.0, 0.3777], ["C", 0.6667, 0.1667, 0.3777], ["C", 0.8333, 0.5, 0.3777], ["C", 0.0, 0.8333, 0.3777], ["C", 0.0, 0.3333, 0.3777], ["H", 0.1667, 0.6667, 0.3535], ["H", 0.3333, 0.0, 0.3535], ["H", 0.1667, 0.1667, 0.3535], ["H", 0.3333, 0.5, 0.3535], ["H", 0.5, 0.8333, 0.3535], ["H", 0.5, 0.3333, 0.3535], ["H", 0.6667, 0.6667, 0.3535], ["H", 0.8333, 0.0, 0.3535], ["H", 0.6667, 0.1667, 0.3535], ["H", 0.8333, 0.5, 0.3535], ["H", 0.0, 0.8333, 0.3535], ["H", 0.0, 0.3333, 0.3535], ["Si", 0.0049, 0.507, 0.0013], ["Si", 0.1705, 0.8428, 0.9985], ["Si", 0.0005, 0.0032, 0.0021], ["Si", 0.1696, 0.341, 0.9989], ["Si", 0.338, 0.6752, 0.9989], ["Si", 0.3385, 0.1718, 0.0008], ["Si", 0.5, 0.5005, 0.9981], ["Si", 0.6687, 0.8408, 0.0003], ["Si", 0.5032, 0.0058, 0.9995], ["Si", 0.6674, 0.3367, 0.0006], ["Si", 0.8369, 0.6747, 0.9995], ["Si", 0.8384, 0.1728, 0.0004], ["C", 0.1706, 0.6743, 0.0133], ["C", 0.3367, 0.0053, 0.0145], ["C", 0.1699, 0.1729, 0.0135], ["C", 0.3364, 0.5056, 0.0131], ["C", 0.5025, 0.8386, 0.0141], ["C", 0.5026, 0.3383, 0.0146], ["C", 0.6667, 0.6697, 0.0129], ["C", 0.8345, 0.0053, 0.015], ["C", 0.6711, 0.172, 0.0139], ["C", 0.8355, 0.5056, 0.0131], ["C", 0.0021, 0.8366, 0.0148], ["C", 0.0037, 0.339, 0.0146], ["Si", 0.1677, 0.6683, 0.0565], ["Si", 0.3337, 0.0006, 0.0568], ["Si", 0.1675, 0.1681, 0.0567], ["Si", 0.334, 0.501, 0.0563], ["Si", 0.5002, 0.8339, 0.0568], ["Si", 0.5003, 0.3343, 0.0571], ["Si", 0.6662, 0.6669, 0.0563], ["Si", 0.833, 0.0008, 0.0573], ["Si", 0.6673, 0.1674, 0.0568], ["Si", 0.8336, 0.5012, 0.0567], ["Si", 0.0004, 0.8334, 0.0571], ["Si", 0.0009, 0.3342, 0.0571], ["C", 0.1667, 0.5, 0.071], ["C", 0.3333, 0.8333, 0.071], ["C", 0.1667, 1.0, 0.071], ["C", 0.3333, 0.3333, 0.071], ["C", 0.5, 0.6667, 0.071], ["C", 0.5, 0.1667, 0.071], ["C", 0.6667, 0.5, 0.071], ["C", 0.8333, 0.8333, 0.071], ["C", 0.6667, 1.0, 0.071], ["C", 0.8333, 0.3333, 0.071], ["C", 0.0, 0.6667, 0.071], ["C", 0.0, 0.1667, 0.071], ["Si", 0.1667, 0.5, 0.1139], ["Si", 0.3333, 0.8333, 0.1139], ["Si", 0.1667, 1.0, 0.1139], ["Si", 0.3333, 0.3333, 0.1139], ["Si", 0.5, 0.6667, 0.1139], ["Si", 0.5, 0.1667, 0.1139], ["Si", 0.6667, 0.5, 0.1139], ["Si", 0.8333, 0.8333, 0.1139], ["Si", 0.6667, 1.0, 0.1139], ["Si", 0.8333, 0.3333, 0.1139], ["Si", 0.0, 0.6667, 0.1139], ["Si", 0.0, 0.1667, 0.1139], ["C", 0.1667, 0.6667, 0.1281], ["C", 0.3333, 0.0, 0.1281], ["C", 0.1667, 0.1667, 0.1281], ["C", 0.3333, 0.5, 0.1281], ["C", 0.5, 0.8333, 0.1281], ["C", 0.5, 0.3333, 0.1281], ["C", 0.6667, 0.6667, 0.1281], ["C", 0.8333, 0.0, 0.1281], ["C", 0.6667, 0.1667, 0.1281], ["C", 0.8333, 0.5, 0.1281], ["C", 0.0, 0.8333, 0.1281], ["C", 0.0, 0.3333, 0.1281], ["Si", 0.1667, 0.6667, 0.1708], ["Si", 0.3333, 0.0, 0.1708], ["Si", 0.1667, 0.1667, 0.1708], ["Si", 0.3333, 0.5, 0.1708], ["Si", 0.5, 0.8333, 0.1708], ["Si", 0.5, 0.3333, 0.1708], ["Si", 0.6667, 0.6667, 0.1708], ["Si", 0.8333, 0.0, 0.1708], ["Si", 0.6667, 0.1667, 0.1708], ["Si", 0.8333, 0.5, 0.1708], ["Si", 0.0, 0.8333, 0.1708], ["Si", 0.0, 0.3333, 0.1708], ["C", 1.0, 0.5, 0.1849], ["C", 0.1667, 0.8333, 0.1849], ["C", 0.0, 0.0, 0.1849], ["C", 0.1667, 0.3333, 0.1849], ["C", 0.3333, 0.6667, 0.1849], ["C", 0.3333, 0.1667, 0.1849], ["C", 0.5, 0.5, 0.1849], ["C", 0.6667, 0.8333, 0.1849], ["C", 0.5, 1.0, 0.1849], ["C", 0.6667, 0.3333, 0.1849], ["C", 0.8333, 0.6667, 0.1849], ["C", 0.8333, 0.1667, 0.1849], ["Si", 1.0, 0.5, 0.2277], ["Si", 0.1667, 0.8333, 0.2277], ["Si", 0.0, 0.0, 0.2277], ["Si", 0.1667, 0.3333, 0.2277], ["Si", 0.3333, 0.6667, 0.2277], ["Si", 0.3333, 0.1667, 0.2277], ["Si", 0.5, 0.5, 0.2277], ["Si", 0.6667, 0.8333, 0.2277], ["Si", 0.5, 1.0, 0.2277], ["Si", 0.6667, 0.3333, 0.2277], ["Si", 0.8333, 0.6667, 0.2277], ["Si", 0.8333, 0.1667, 0.2277], ["C", 0.1667, 0.6667, 0.242], ["C", 0.3333, 0.0, 0.242], ["C", 0.1667, 0.1667, 0.242], ["C", 0.3333, 0.5, 0.242], ["C", 0.5, 0.8333, 0.242], ["C", 0.5, 0.3333, 0.242], ["C", 0.6667, 0.6667, 0.242], ["C", 0.8333, 0.0, 0.242], ["C", 0.6667, 0.1667, 0.242], ["C", 0.8333, 0.5, 0.242], ["C", 0.0, 0.8333, 0.242], ["C", 0.0, 0.3333, 0.242], ["H", 0.1667, 0.6667, 0.2662], ["H", 0.3333, 0.0, 0.2662], ["H", 0.1667, 0.1667, 0.2662], ["H", 0.3333, 0.5, 0.2662], ["H", 0.5, 0.8333, 0.2662], ["H", 0.5, 0.3333, 0.2662], ["H", 0.6667, 0.6667, 0.2662], ["H", 0.8333, 0.0, 0.2662], ["H", 0.6667, 0.1667, 0.2662], ["H", 0.8333, 0.5, 0.2662], ["H", 0.0, 0.8333, 0.2662], ["H", 0.0, 0.3333, 0.2662], ["O", 0.9506, 0.6809, 0.7054], ["Nb", 0.4916, 0.2174, 0.7546], ["Lu", 0.1424, 0.0176, 0.8024], ["O", 0.6508, 0.3345, 0.9634], ["O", 0.931, 0.2307, 0.8724], ["O", 0.6568, 0.8026, 0.6573], ["Nb", 0.6547, 0.9758, 0.7382], ["O", 0.5035, 0.2462, 0.847], ["O", 0.6664, 0.6476, 0.7045], ["Nb", 0.5126, 0.3004, 0.9326], ["O", 0.0839, 0.5511, 0.8528], ["O", 0.1835, 0.8381, 0.6579], ["O", 0.4836, 0.4844, 0.6568], ["O", 0.7084, 0.6939, 0.8492], ["Nb", 0.3507, 0.1167, 0.8703], ["O", 0.1658, 0.356, 0.9615], ["O", 0.6285, 0.9897, 0.8929], ["O", 0.685, 0.857, 0.9629], ["Nb", 0.0733, 0.6397, 0.7985], ["O", 0.1925, 0.0816, 0.8481], ["Lu", 0.3934, 0.0229, 0.6873], ["O", 0.4982, 0.7729, 0.7151], ["Lu", 0.1468, 0.7711, 0.8667], ["O", 0.6411, 0.4035, 0.7332], ["O", 0.4882, 0.4823, 0.9606], ["O", 0.2771, 0.7313, 0.8038], ["O", 0.8723, 0.4477, 0.8005], ["O", 0.6106, 0.4565, 0.9067], ["Lu", 0.5737, 0.5591, 0.7504], ["Nb", 0.308, 0.2955, 0.6892], ["O", 0.8046, 0.1243, 0.7646], ["O", 0.9141, 0.9376, 0.8047], ["O", 0.9847, 0.0067, 0.6582], ["O", 0.633, 0.2243, 0.7821], ["O", 0.1145, 0.4808, 0.7766], ["O", 0.1748, 0.8624, 0.9624], ["O", 0.0119, 0.2951, 0.8181], ["O", 0.347, 0.6853, 0.9618], ["O", 0.1715, 0.3174, 0.658], ["O", 0.6838, 0.8042, 0.7626], ["Lu", 0.2942, 0.6896, 0.7499], ["Lu", 0.6497, 0.4027, 0.8128], ["O", 0.3485, 0.1808, 0.9633], ["Lu", 0.353, 0.5384, 0.9323], ["O", 0.395, 0.478, 0.7097], ["Lu", 0.1647, 0.0215, 0.9344], ["Nb", 0.8396, 0.2512, 0.798], ["O", 0.3624, 0.9527, 0.8506], ["O", 0.2686, 0.4249, 0.8381], ["O", 0.4005, 0.7065, 0.8991], ["Nb", 0.8194, 0.8326, 0.9378], ["O", 0.2593, 0.9379, 0.9018], ["Nb", 0.9806, 0.3522, 0.9378], ["Lu", 0.4383, 0.9094, 0.9226], ["O", 0.9589, 0.9533, 0.9116], ["Nb", 0.2247, 0.4037, 0.7947], ["O", 0.0058, 0.5007, 0.9634], ["Lu", 0.7399, 0.4886, 0.6903], ["Lu", 0.9627, 0.1704, 0.686], ["O", 0.1444, 0.5486, 0.7134], ["Nb", 0.0992, 0.3909, 0.8623], ["O", 0.84, 0.6943, 0.9619], ["Lu", 0.4681, 0.9568, 0.8084], ["O", 0.3522, 0.6614, 0.6573], ["O", 0.8599, 0.1905, 0.9628], ["O", 0.6581, 0.3325, 0.657], ["O", 0.7109, 0.1492, 0.8284], ["O", 0.6833, 0.7218, 0.9073], ["O", 0.0089, 0.5285, 0.6577], ["O", 0.0606, 0.7815, 0.8232], ["Nb", 0.7272, 0.7948, 0.8034], ["O", 0.148, 0.2044, 0.7115], ["O", 0.1781, 0.222, 0.7838], ["O", 0.3276, 0.165, 0.6574], ["O", 0.1453, 0.4239, 0.9062], ["O", 0.2711, 0.8291, 0.7123], ["O", 0.5085, 0.0102, 0.9635], ["O", 0.9898, 0.9942, 0.9656], ["O", 0.5981, 0.8463, 0.8237], ["Nb", 0.4992, 0.6603, 0.6835], ["O", 0.495, 0.8898, 0.765], ["O", 0.0881, 0.7142, 0.7623], ["O", 0.8045, 0.9814, 0.7106], ["O", 0.3243, 0.2207, 0.9062], ["O", 0.9468, 0.7033, 0.891], ["O", 0.5318, 0.1665, 0.9082], ["O", 0.6996, 0.6059, 0.793], ["O", 0.3829, 0.5484, 0.7722], ["O", 0.7618, 0.4555, 0.8567], ["Lu", 0.8635, 0.8264, 0.6889], ["O", 0.3903, 0.1977, 0.7143], ["O", 0.5103, 0.9933, 0.6551], ["Nb", 0.7592, 0.5997, 0.8791], ["Nb", 0.1128, 0.6735, 0.6912], ["O", 0.5805, 0.0882, 0.7221], ["O", 0.8317, 0.1844, 0.6554], ["O", 0.8236, 0.665, 0.6553], ["Lu", 0.7162, 0.2058, 0.8773], ["Lu", 0.5895, 0.7994, 0.8727], ["O", 0.4709, 0.3481, 0.7785], ["O", 0.8489, 0.3528, 0.9128], ["O", 0.3428, 0.0511, 0.7783]]}, "structure_after_r2scan": {"lattice_angstrom": [[9.228, 5.328, 0.0], [-9.228, 5.328, 0.0], [0.0, 0.0, 44.224]], "sites_fractional": [["Si", 0.9991, 0.5004, 0.6205], ["Si", 0.1685, 0.8315, 0.6208], ["Si", 0.9952, 0.9971, 0.6206], ["Si", 0.1653, 0.3279, 0.6203], ["Si", 0.334, 0.6624, 0.6195], ["Si", 0.331, 0.1621, 0.6194], ["Si", 0.4965, 0.4922, 0.6188], ["Si", 0.6633, 0.8259, 0.6193], ["Si", 0.5027, 0.9969, 0.6193], ["Si", 0.6631, 0.3279, 0.6203], ["Si", 0.8297, 0.661, 0.6187], ["Si", 0.8287, 0.1672, 0.6194], ["C", 0.1678, 0.6652, 0.6063], ["C", 0.3331, 0.9972, 0.6059], ["C", 0.1635, 0.1618, 0.606], ["C", 0.3306, 0.4949, 0.6057], ["C", 0.4992, 0.8283, 0.6053], ["C", 0.4969, 0.328, 0.6053], ["C", 0.6633, 0.6609, 0.6049], ["C", 0.8292, 0.9968, 0.6063], ["C", 0.6644, 0.1647, 0.6046], ["C", 0.8316, 0.4957, 0.6056], ["C", 0.9996, 0.8315, 0.6068], ["C", 0.001, 0.3333, 0.6065], ["Si", 0.167, 0.6665, 0.5631], ["Si", 0.3332, 0.9996, 0.563], ["Si", 0.1659, 0.1656, 0.563], ["Si", 0.3324, 0.4989, 0.5628], ["Si", 0.5, 0.8324, 0.5627], ["Si", 0.4995, 0.3322, 0.5627], ["Si", 0.6657, 0.6654, 0.5625], ["Si", 0.8322, 0.9991, 0.5631], ["Si", 0.6662, 0.1666, 0.5626], ["Si", 0.8329, 0.4988, 0.563], ["Si", 0.0004, 0.8334, 0.5633], ["Si", 0.0005, 0.3338, 0.5633], ["C", 0.1667, 0.5, 0.5486], ["C", 0.3333, 0.8333, 0.5486], ["C", 0.1667, 1.0, 0.5486], ["C", 0.3333, 0.3333, 0.5486], ["C", 0.5, 0.6667, 0.5486], ["C", 0.5, 0.1667, 0.5486], ["C", 0.6667, 0.5, 0.5486], ["C", 0.8333, 0.8333, 0.5486], ["C", 0.6667, 1.0, 0.5486], ["C", 0.8333, 0.3333, 0.5486], ["C", 0.0, 0.6667, 0.5486], ["C", 0.0, 0.1667, 0.5486], ["Si", 0.1667, 0.5, 0.5058], ["Si", 0.3333, 0.8333, 0.5058], ["Si", 0.1667, 1.0, 0.5058], ["Si", 0.3333, 0.3333, 0.5058], ["Si", 0.5, 0.6667, 0.5058], ["Si", 0.5, 0.1667, 0.5058], ["Si", 0.6667, 0.5, 0.5058], ["Si", 0.8333, 0.8333, 0.5058], ["Si", 0.6667, 1.0, 0.5058], ["Si", 0.8333, 0.3333, 0.5058], ["Si", 0.0, 0.6667, 0.5058], ["Si", 0.0, 0.1667, 0.5058], ["C", 0.1667, 0.6667, 0.4915], ["C", 0.3333, 0.0, 0.4915], ["C", 0.1667, 0.1667, 0.4915], ["C", 0.3333, 0.5, 0.4915], ["C", 0.5, 0.8333, 0.4915], ["C", 0.5, 0.3333, 0.4915], ["C", 0.6667, 0.6667, 0.4915], ["C", 0.8333, 0.0, 0.4915], ["C", 0.6667, 0.1667, 0.4915], ["C", 0.8333, 0.5, 0.4915], ["C", 0.0, 0.8333, 0.4915], ["C", 0.0, 0.3333, 0.4915], ["Si", 0.1667, 0.6667, 0.4488], ["Si", 0.3333, 0.0, 0.4488], ["Si", 0.1667, 0.1667, 0.4488], ["Si", 0.3333, 0.5, 0.4488], ["Si", 0.5, 0.8333, 0.4488], ["Si", 0.5, 0.3333, 0.4488], ["Si", 0.6667, 0.6667, 0.4488], ["Si", 0.8333, 0.0, 0.4488], ["Si", 0.6667, 0.1667, 0.4488], ["Si", 0.8333, 0.5, 0.4488], ["Si", 0.0, 0.8333, 0.4488], ["Si", 0.0, 0.3333, 0.4488], ["C", 1.0, 0.5, 0.4348], ["C", 0.1667, 0.8333, 0.4348], ["C", 0.0, 0.0, 0.4348], ["C", 0.1667, 0.3333, 0.4348], ["C", 0.3333, 0.6667, 0.4348], ["C", 0.3333, 0.1667, 0.4348], ["C", 0.5, 0.5, 0.4348], ["C", 0.6667, 0.8333, 0.4348], ["C", 0.5, 1.0, 0.4348], ["C", 0.6667, 0.3333, 0.4348], ["C", 0.8333, 0.6667, 0.4348], ["C", 0.8333, 0.1667, 0.4348], ["Si", 1.0, 0.5, 0.3919], ["Si", 0.1667, 0.8333, 0.3919], ["Si", 0.0, 0.0, 0.3919], ["Si", 0.1667, 0.3333, 0.3919], ["Si", 0.3333, 0.6667, 0.3919], ["Si", 0.3333, 0.1667, 0.3919], ["Si", 0.5, 0.5, 0.3919], ["Si", 0.6667, 0.8333, 0.3919], ["Si", 0.5, 1.0, 0.3919], ["Si", 0.6667, 0.3333, 0.3919], ["Si", 0.8333, 0.6667, 0.3919], ["Si", 0.8333, 0.1667, 0.3919], ["C", 0.1667, 0.6667, 0.3777], ["C", 0.3333, 0.0, 0.3777], ["C", 0.1667, 0.1667, 0.3777], ["C", 0.3333, 0.5, 0.3777], ["C", 0.5, 0.8333, 0.3777], ["C", 0.5, 0.3333, 0.3777], ["C", 0.6667, 0.6667, 0.3777], ["C", 0.8333, 0.0, 0.3777], ["C", 0.6667, 0.1667, 0.3777], ["C", 0.8333, 0.5, 0.3777], ["C", 0.0, 0.8333, 0.3777], ["C", 0.0, 0.3333, 0.3777], ["H", 0.1667, 0.6667, 0.3535], ["H", 0.3333, 0.0, 0.3535], ["H", 0.1667, 0.1667, 0.3535], ["H", 0.3333, 0.5, 0.3535], ["H", 0.5, 0.8333, 0.3535], ["H", 0.5, 0.3333, 0.3535], ["H", 0.6667, 0.6667, 0.3535], ["H", 0.8333, 0.0, 0.3535], ["H", 0.6667, 0.1667, 0.3535], ["H", 0.8333, 0.5, 0.3535], ["H", 0.0, 0.8333, 0.3535], ["H", 0.0, 0.3333, 0.3535], ["Si", 0.0025, 0.504, 0.0007], ["Si", 0.1697, 0.8394, 0.9987], ["Si", 0.999, 0.0008, 0.0017], ["Si", 0.1675, 0.3386, 0.9993], ["Si", 0.3372, 0.6733, 0.9988], ["Si", 0.336, 0.1691, 0.0008], ["Si", 0.4982, 0.498, 0.9983], ["Si", 0.6678, 0.8387, 0.0003], ["Si", 0.502, 0.0038, 0.9998], ["Si", 0.6653, 0.3341, 0.0005], ["Si", 0.8351, 0.672, 0.9996], ["Si", 0.8364, 0.17, 0.0008], ["C", 0.1691, 0.671, 0.0131], ["C", 0.3352, 0.0031, 0.0145], ["C", 0.1679, 0.1705, 0.0134], ["C", 0.335, 0.504, 0.0131], ["C", 0.5016, 0.8367, 0.0141], ["C", 0.5008, 0.3358, 0.0145], ["C", 0.6656, 0.6678, 0.0129], ["C", 0.8338, 0.0033, 0.0149], ["C", 0.6697, 0.1702, 0.014], ["C", 0.8339, 0.5032, 0.0129], ["C", 0.0013, 0.8347, 0.0146], ["C", 0.0017, 0.337, 0.0147], ["Si", 0.1674, 0.6676, 0.0564], ["Si", 0.3334, 0.0003, 0.0568], ["Si", 0.167, 0.1675, 0.0567], ["Si", 0.3338, 0.5008, 0.0563], ["Si", 0.5001, 0.8335, 0.0567], ["Si", 0.5, 0.3337, 0.057], ["Si", 0.6659, 0.6665, 0.0563], ["Si", 0.833, 0.0004, 0.0573], ["Si", 0.667, 0.1671, 0.0568], ["Si", 0.8333, 0.5007, 0.0566], ["Si", 0.0003, 0.8332, 0.0569], ["Si", 0.0005, 0.3339, 0.0571], ["C", 0.1667, 0.5, 0.071], ["C", 0.3333, 0.8333, 0.071], ["C", 0.1667, 1.0, 0.071], ["C", 0.3333, 0.3333, 0.071], ["C", 0.5, 0.6667, 0.071], ["C", 0.5, 0.1667, 0.071], ["C", 0.6667, 0.5, 0.071], ["C", 0.8333, 0.8333, 0.071], ["C", 0.6667, 1.0, 0.071], ["C", 0.8333, 0.3333, 0.071], ["C", 0.0, 0.6667, 0.071], ["C", 0.0, 0.1667, 0.071], ["Si", 0.1667, 0.5, 0.1139], ["Si", 0.3333, 0.8333, 0.1139], ["Si", 0.1667, 1.0, 0.1139], ["Si", 0.3333, 0.3333, 0.1139], ["Si", 0.5, 0.6667, 0.1139], ["Si", 0.5, 0.1667, 0.1139], ["Si", 0.6667, 0.5, 0.1139], ["Si", 0.8333, 0.8333, 0.1139], ["Si", 0.6667, 1.0, 0.1139], ["Si", 0.8333, 0.3333, 0.1139], ["Si", 0.0, 0.6667, 0.1139], ["Si", 0.0, 0.1667, 0.1139], ["C", 0.1667, 0.6667, 0.1281], ["C", 0.3333, 0.0, 0.1281], ["C", 0.1667, 0.1667, 0.1281], ["C", 0.3333, 0.5, 0.1281], ["C", 0.5, 0.8333, 0.1281], ["C", 0.5, 0.3333, 0.1281], ["C", 0.6667, 0.6667, 0.1281], ["C", 0.8333, 0.0, 0.1281], ["C", 0.6667, 0.1667, 0.1281], ["C", 0.8333, 0.5, 0.1281], ["C", 0.0, 0.8333, 0.1281], ["C", 0.0, 0.3333, 0.1281], ["Si", 0.1667, 0.6667, 0.1708], ["Si", 0.3333, 0.0, 0.1708], ["Si", 0.1667, 0.1667, 0.1708], ["Si", 0.3333, 0.5, 0.1708], ["Si", 0.5, 0.8333, 0.1708], ["Si", 0.5, 0.3333, 0.1708], ["Si", 0.6667, 0.6667, 0.1708], ["Si", 0.8333, 0.0, 0.1708], ["Si", 0.6667, 0.1667, 0.1708], ["Si", 0.8333, 0.5, 0.1708], ["Si", 0.0, 0.8333, 0.1708], ["Si", 0.0, 0.3333, 0.1708], ["C", 1.0, 0.5, 0.1849], ["C", 0.1667, 0.8333, 0.1849], ["C", 0.0, 0.0, 0.1849], ["C", 0.1667, 0.3333, 0.1849], ["C", 0.3333, 0.6667, 0.1849], ["C", 0.3333, 0.1667, 0.1849], ["C", 0.5, 0.5, 0.1849], ["C", 0.6667, 0.8333, 0.1849], ["C", 0.5, 1.0, 0.1849], ["C", 0.6667, 0.3333, 0.1849], ["C", 0.8333, 0.6667, 0.1849], ["C", 0.8333, 0.1667, 0.1849], ["Si", 1.0, 0.5, 0.2277], ["Si", 0.1667, 0.8333, 0.2277], ["Si", 0.0, 0.0, 0.2277], ["Si", 0.1667, 0.3333, 0.2277], ["Si", 0.3333, 0.6667, 0.2277], ["Si", 0.3333, 0.1667, 0.2277], ["Si", 0.5, 0.5, 0.2277], ["Si", 0.6667, 0.8333, 0.2277], ["Si", 0.5, 1.0, 0.2277], ["Si", 0.6667, 0.3333, 0.2277], ["Si", 0.8333, 0.6667, 0.2277], ["Si", 0.8333, 0.1667, 0.2277], ["C", 0.1667, 0.6667, 0.242], ["C", 0.3333, 0.0, 0.242], ["C", 0.1667, 0.1667, 0.242], ["C", 0.3333, 0.5, 0.242], ["C", 0.5, 0.8333, 0.242], ["C", 0.5, 0.3333, 0.242], ["C", 0.6667, 0.6667, 0.242], ["C", 0.8333, 0.0, 0.242], ["C", 0.6667, 0.1667, 0.242], ["C", 0.8333, 0.5, 0.242], ["C", 0.0, 0.8333, 0.242], ["C", 0.0, 0.3333, 0.242], ["H", 0.1667, 0.6667, 0.2662], ["H", 0.3333, 0.0, 0.2662], ["H", 0.1667, 0.1667, 0.2662], ["H", 0.3333, 0.5, 0.2662], ["H", 0.5, 0.8333, 0.2662], ["H", 0.5, 0.3333, 0.2662], ["H", 0.6667, 0.6667, 0.2662], ["H", 0.8333, 0.0, 0.2662], ["H", 0.6667, 0.1667, 0.2662], ["H", 0.8333, 0.5, 0.2662], ["H", 0.0, 0.8333, 0.2662], ["H", 0.0, 0.3333, 0.2662], ["O", 0.9461, 0.6711, 0.7059], ["Nb", 0.4832, 0.1995, 0.7543], ["Lu", 0.1351, 0.9913, 0.8027], ["O", 0.6473, 0.3292, 0.9631], ["O", 0.9196, 0.2045, 0.8717], ["O", 0.6532, 0.7962, 0.6573], ["Nb", 0.6432, 0.9553, 0.7378], ["O", 0.5124, 0.2086, 0.848], ["O", 0.6629, 0.6371, 0.7047], ["Nb", 0.5069, 0.2858, 0.9327], ["O", 0.0742, 0.5225, 0.8526], ["O", 0.1813, 0.8328, 0.6584], ["O", 0.4832, 0.4813, 0.6564], ["O", 0.7012, 0.6825, 0.8501], ["Nb", 0.3465, 0.0912, 0.8704], ["O", 0.1621, 0.3527, 0.9619], ["O", 0.614, 0.9707, 0.8932], ["O", 0.6824, 0.8529, 0.9629], ["Nb", 0.0648, 0.618, 0.7989], ["O", 0.1998, 0.076, 0.8467], ["Lu", 0.3827, 0.008, 0.6868], ["O", 0.4909, 0.7538, 0.7159], ["Lu", 0.1403, 0.7399, 0.8683], ["O", 0.6324, 0.3873, 0.733], ["O", 0.4834, 0.4773, 0.9611], ["O", 0.2697, 0.7104, 0.8026], ["O", 0.863, 0.4251, 0.801], ["O", 0.5955, 0.4426, 0.9064], ["Lu", 0.5651, 0.543, 0.7505], ["Nb", 0.299, 0.2819, 0.6893], ["O", 0.795, 0.1019, 0.7642], ["O", 0.9064, 0.9115, 0.8055], ["O", 0.9806, 0.9992, 0.6583], ["O", 0.6265, 0.2053, 0.7815], ["O", 0.1041, 0.4583, 0.7768], ["O", 0.1762, 0.8543, 0.9623], ["O", 0.0031, 0.2712, 0.8177], ["O", 0.3478, 0.6828, 0.9614], ["O", 0.1687, 0.3109, 0.6582], ["O", 0.6755, 0.7848, 0.7632], ["Lu", 0.2871, 0.6697, 0.7504], ["Lu", 0.6423, 0.3794, 0.8129], ["O", 0.3412, 0.1737, 0.9631], ["Lu", 0.344, 0.5243, 0.9329], ["O", 0.3887, 0.4643, 0.7093], ["Lu", 0.1604, 0.0078, 0.9341], ["Nb", 0.8319, 0.2286, 0.7975], ["O", 0.3442, 0.9208, 0.8497], ["O", 0.259, 0.3995, 0.8374], ["O", 0.3817, 0.6874, 0.8986], ["Nb", 0.8151, 0.8243, 0.938], ["O", 0.2548, 0.9185, 0.9018], ["Nb", 0.9746, 0.3428, 0.9381], ["Lu", 0.4276, 0.8886, 0.9251], ["O", 0.9554, 0.9361, 0.9109], ["Nb", 0.2139, 0.3779, 0.7942], ["O", 0.0009, 0.4951, 0.9628], ["Lu", 0.7354, 0.4801, 0.6904], ["Lu", 0.9551, 0.1591, 0.6859], ["O", 0.1317, 0.5323, 0.7137], ["Nb", 0.0896, 0.3627, 0.8622], ["O", 0.8367, 0.6877, 0.9619], ["Lu", 0.4629, 0.942, 0.8085], ["O", 0.3503, 0.6556, 0.6574], ["O", 0.8555, 0.1833, 0.9631], ["O", 0.6548, 0.3277, 0.6567], ["O", 0.705, 0.1258, 0.8278], ["O", 0.6745, 0.7118, 0.9081], ["O", 0.006, 0.5228, 0.6576], ["O", 0.0564, 0.7585, 0.8251], ["Nb", 0.717, 0.774, 0.8042], ["O", 0.1388, 0.1874, 0.7115], ["O", 0.1665, 0.1958, 0.7834], ["O", 0.3249, 0.1582, 0.6573], ["O", 0.136, 0.4012, 0.9062], ["O", 0.2664, 0.8144, 0.7129], ["O", 0.5062, 0.008, 0.9638], ["O", 0.9881, 0.9896, 0.965], ["O", 0.5872, 0.8273, 0.8238], ["Nb", 0.4969, 0.6495, 0.6826], ["O", 0.4865, 0.8712, 0.7654], ["O", 0.0723, 0.6954, 0.7635], ["O", 0.7954, 0.9677, 0.7101], ["O", 0.3169, 0.1979, 0.9054], ["O", 0.939, 0.6817, 0.8917], ["O", 0.5284, 0.1529, 0.909], ["O", 0.6843, 0.5836, 0.7943], ["O", 0.3711, 0.525, 0.7714], ["O", 0.7504, 0.4447, 0.8566], ["Lu", 0.8603, 0.8166, 0.6888], ["O", 0.3789, 0.1797, 0.7148], ["O", 0.5089, 0.9901, 0.6553], ["Nb", 0.7506, 0.5869, 0.8799], ["Nb", 0.1073, 0.6619, 0.6914], ["O", 0.5698, 0.069, 0.7224], ["O", 0.8296, 0.1812, 0.6555], ["O", 0.8201, 0.6581, 0.6553], ["Lu", 0.7058, 0.1861, 0.8768], ["Lu", 0.5747, 0.7808, 0.8729], ["O", 0.4622, 0.3282, 0.7789], ["O", 0.8451, 0.3383, 0.9117], ["O", 0.3374, 0.0329, 0.7784]]}, "definitions": "The barrier for holes is the channel's valence edge less the insulator's, and that for electrons is the insulator's conduction edge less the channel's. By our own rule, the glass's valence edge passes over one filled level for every 20 anions, which in oxides usually puts it 0.2 to 0.7 eV under the highest, and with nitrogen can put it further. Its conduction edge passes over up to as many empty levels that are spread over fewer than ten atoms.", "run_times": ["r²SCAN and HSE06 on the channel's crystal (8 atoms): 8 s on 16 vCPUs (Intel Xeon).", "melt, quench and vibrations of the glass with PET-MAD, 6 runs (102 atoms): 2,126 to 3,029 s each on 4 vCPUs (AMD EPYC).", "r²SCAN relaxation of the glass in the DFT code, 6 runs (102 atoms): 241 to 834 s each on 16 vCPUs (AMD EPYC, Intel Xeon).", "levels of the glass in the DFT code, once with HSE06 and twice with dielectric-dependent PBE0, 6 runs (102 atoms): 378 to 682 s each on 16 vCPUs (AMD EPYC, Intel Xeon).", "melt and quench of the insulator on the channel with PET-MAD, 10 runs (270 atoms): 638 to 2,855 s each on 16 vCPUs (AMD EPYC, Intel Xeon).", "r²SCAN relaxation of the stack in the DFT code, 10 runs (366 atoms): 293 to 807 s each on 16 vCPUs (AMD EPYC, Intel Xeon)."]}